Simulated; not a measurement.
{"formula": "Sc7SiS5", "space_group": "Cmcm", "property": "vacancy", "of": {"defect": "S vacancy", "site": ["S", "4a", 0, 0, 0], "charge": 0}, "method": {"name": "r²SCAN supercell, relaxed in a fixed cell", "program": "dft", "known_error": "In 25 pure metals the vacancy's energy was 0.3 eV from the measured one on average and up to 1.1 eV off; no alloy or metallic compound was checked, and of magnetic compounds only two oxides, whose O vacancies were 0.3 and 0.9 eV too high."}, "notes": ["It is in a supercell of 78 atoms that repeats every 8.2 Å.", "In the compound the chemical potential of S is at most its element's, and wherever it is lower, the vacancy costs less by as much.", "An element's sites are numbered in the order in which the structure lists them."], "values": {"formation_energy_with_its_atom_put_in_its_element_eV": 4.29, "the_same_with_no_atom_moved_eV": 4.36, "element_as": "orthorhombic S₈ (space group Fddd)", "change_of_net_moment_muB": 0.0}, "structure": {"cell": {"a": 3.694, "b": 12.069, "c": 21.541}, "sites": [["Sc", "4c", 0, 0.4659, 0.25], ["Sc", "8f", 0, 0.0952, 0.6174], ["Sc", "8f", 0, 0.1854, 0.1787], ["Sc", "8f", 0, 0.3616, 0.5372], ["Si", "4c", 0, 0.8052, 0.25], ["S", "4a", 0, 0, 0], ["S", "8f", 0, 0.2752, 0.0725], ["S", "8f", 0, 0.4521, 0.6432]], "relaxed_in": "r²SCAN", "starting_structure": "a calculated one from the Alexandria database"}, "ground_state": {"method": "r²SCAN", "program": "dft", "energy_above_hull_meV_per_atom": 15, "magnetic_order": "none"}, "notes_on_the_results": {"notes": ["Of the sites that DFT relaxed, the cheapest is S1.", "Relaxing moves the nearest atoms: 6 Sc by 0.06 Å outwards on average.", "A learned potential (PET-OMat) gave DFT its first guesses, and found no other low minimum by pushing the atoms around this vacancy. Also relaxed: S2, 0.09 eV higher (its largest move is Sc's 0.12 Å); S3, 0.24 eV higher (its largest move is Sc's 0.19 Å). Part of that comparison is only on the relaxation's coarser k-points."]}, "run_times": {"this_property": ["The learned potential PET-OMat, relaxations of a supercell with a vacancy (77 atoms, 3 defect positions): 47 s on 16 vCPUs (AMD EPYC).", "r²SCAN relaxation in a fixed cell, 8 runs (16 k-points): from 35 s (78 atoms, 4 steps) to 4.5 min (77 atoms, spin-polarised, 4 steps) on 16 vCPUs, summing to 17 min.", "r²SCAN single point, 14 runs: from 66 s (26 atoms, 288 k-points) to 17 min (77 atoms, 96 k-points, spin-polarised) on 16 vCPUs, summing to 87 min.", "r²SCAN single point, 3 runs: from 13 s (26 atoms, 48 k-points) to 10 min (77 atoms, 16 k-points, spin-polarised) on 4 vCPUs, summing to 16 min.", "Together these used 29 vCPU-hours.", "Its runs, timed or not, include those on the perfect crystal, but not any shared ones behind its element's energy."]}}